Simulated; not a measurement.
{"formula": "Sr2Mg5As3N2", "space_group": "I4/mmm", "property": "optical response and colour of a metal", "method": {"name": "r²SCAN", "program": "dft", "known_error": "In our tests on 21 metals, its reflectance near 633 nm missed the measured one by 4 percentage points in the median, but by 19 to 28 in copper, TiN and AuAl₂, and in an earlier test by 38 in VN."}, "notes": ["The spectrum is that of independent particles, without local fields or spin–orbit coupling. The free electrons' damping isn't calculated, but taken as 0.1 eV. The transitions between bands are smeared by 0.1 eV, and their lifetimes, which would smooth peaks and dips, are left out.", "A reflectance is a flat surface's at normal incidence, and the colour is that of its mirror reflection in daylight. They and ε are means over polarisations. The film is free-standing and has that mean ε, and the sunlight is AM1.5G. The sphere is far smaller than the wavelength, and a value for a range is a mean over photon energy.", "The lowest plasmon is taken as the first energy at which ε₁ rises through zero with an ε₂ under 2, or under 5 if that zero is sharp. The strongest peak of energy loss can lie far higher."], "structure": {"cell": {"a": 4.291, "c": 24.436}, "sites": [["Sr", "4e", 0, 0, 0.1934], ["Mg", "2a", 0, 0, 0], ["Mg", "8g", 0, 0.5, 0.0876], ["As", "2b", 0, 0, 0.5], ["As", "4e", 0, 0, 0.331], ["N", "4e", 0, 0, 0.0844]], "relaxed_in": "r²SCAN", "starting_structure": "a calculated one from the Alexandria database"}, "values": {"unscreened_plasma_energy_of_free_electrons_eV": 2.04, "least_unscreened_plasma_energy_over_polarisations_eV": 1.15, "polarisation_of_plasmon_and_onset": "across c", "lowest_plasmon_eV": 1.32, "interband_onset_eV": null, "width_of_clear_window_above_plasmon_eV": 0.0, "reflectance_percent": {"450 nm": 29, "550 nm": 21, "633 nm": 15, "650 nm": 15}, "permittivity_at_633_nm": {"ε1": 5.1, "ε2": 1.1}, "interband_ε2": {"0.5 eV": 18, "0.75 eV": 9.5, "1 eV": 5.4, "1.25 eV": 2.8, "1.5 eV": 1.7, "2 eV": 0.93, "3 eV": 5.5, "5 eV": 8.7}, "colour_CIELAB": {"L*": 53, "a*": -3, "b*": -13, "C*": 14}, "sunlight_absorbed_by_an_opaque_piece_percent": 72, "daylight_through_a_10_nm_film_percent": 82, "width_of_hyperbolic_range_eV": 0.0, "absorption_of_a_small_sphere_in_water_um2_per_um3": {"400 to 700 nm": 4.3, "700 to 1350 nm": 12}, "mean_interband_ε2_from_800_to_2500_nm": 6.1}, "ground_state": {"method": "r²SCAN", "program": "dft", "energy_above_hull_meV_per_atom": 103, "magnetic_order": "none"}, "notes_on_the_results": {"notes": ["The free electrons' plasma energy is 2.04 eV (2.4 across c and 1.1 along c). The plasmon is given for light polarised across c, where the crystal conducts best. With the transitions between bands, the lowest plasmon lies at 1.32 eV, where that polarisation's ε₁ rises through zero and ε₂, with the free electrons' part, is 1.3. By axis, the lowest plasmons are: 1.32 eV across c and none under 8 eV (a zero at 0.72 eV is too damped) along c.", "Up to 8 eV, the mean ε₂ of the transitions between bands has a local peak of 11 at 5.7 eV. For light polarised across c, the ε₂ of the transitions between bands is already over 1 at 0.3 eV, the lowest energy that is looked at, so no onset is given. But it falls under 1 higher up. Counting only energies below 5 eV, it stays there longest from 1.97 eV, and that stretch ends at 2.40 eV. It is over 1 at the plasmon, so no clear window, in which it would stay under 1, opens there.", "At 633 nm, depending on the polarisation, it reflects 14% across c and 19% along c, a contrast of 5 points.", "Between 0.5 and 5 eV, a small sphere of it in water absorbs with its most prominent peak at 1.20 eV, where its cross-section for each volume is 27 μm² per μm³ and ε is −2.2 + 2.8i for the polarisation that absorbs most. By 5 eV that cross-section has risen further, to 35. The sphere's plasmon needs ε₁ near −3.5 and a small ε₂.", "From 0.73 eV to 1.32 eV, ε₁ is negative for one polarisation and positive for another, and that is the widest of several such stretches. But to count as hyperbolic it has to be larger in size than ε₂ in both, and no such range is 0.05 eV wide. Within that stretch it comes nearest at 1.11 eV, where ε is −3.6 + 4.1i across c and 4.3 + 4.9i along c."]}, "run_times": {"this_property": ["r²SCAN single point with independent-particle optics (12 atoms, 256 k-points, 128-point k-mesh for the optics, 139 bands, k·p interpolation between the k-points): 63 s on 4 vCPUs (AMD EPYC)."]}}